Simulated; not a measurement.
{"series": "added HX (3.2 per nm², or 4/9 for each (1×1) cell of the unreconstructed face), on Ge(111), with one H on each top Ge atom", "what_changes": "the halogen X", "about": "These values are gathered from the members' own records, and the series may have further members that aren't given here. A pair of members is compared in the methods that have both. The methods disagree on it if two put it in opposite orders, each by more than any stated margin, and it's otherwise too close to tell if one is within that margin. Signs are counted likewise. A percentage is null where the mean size is within the margin. Agreement between methods doesn't show that they're right.", "quantities": [{"quantity": "the mean energy of HX(g) → HX(surface, split or whole), in eV", "methods_and_checks": ["r²SCAN+rVV10, on the lowest structures that a search on learned potentials and DFT's relaxations found. A mean or a change counts from the starting surface. RPBE, rev-vdW-DF2 and HSE06 are single points on the r²SCAN+rVV10 structures and lattice, and of those only rev-vdW-DF2 has dispersion. The cell keeps the untreated lattice, so a modified layer can be strained. Energies have no zero-point, thermal or spin–orbit terms, and none is a barrier. Against measurements, r²SCAN+rVV10 overbound atoms on metals by a mean 12% of their bonds (28% for halogens), where RPBE erred by 5%, and its shifts of levels were off by 38%. Both missed our marks. No binding energy was checked on a semiconductor."], "members": [{"member": "F", "note": "Back bonds broken in the cell: 1. Added atoms that lie beneath a neighbour, other than H on N, O or a halogen: 0. Atoms other than H, N, O, S and halogens that lie over 1.2 Å from the starting places that they best match: 1 Ge (up to 1.2 Å). Still whole: 3 of the 4 HF. A whole HF that only dispersion holds didn't count, and might be lower.", "r²SCAN+rVV10": -0.32, "RPBE": -0.07, "rev-vdW-DF2": -0.28, "HSE06": -0.16}, {"member": "Cl", "note": "Back bonds broken in the cell: 4. Added atoms that lie beneath a neighbour: 1. Atoms other than H, N, O, S and halogens that lie over 1.2 Å from the starting places that they best match: 2 Ge (up to 4.3 Å; 2 lifted by over 1.5 Å, and at most 3.7). Still whole: 0 of the 4 HCl.", "r²SCAN+rVV10": -0.28, "RPBE": 0.03, "rev-vdW-DF2": -0.25, "HSE06": -0.09}], "agreement": {"margin": 0.03, "all methods": {"on_each_member's_sign": {"agree": 1, "disagree": 0, "too_close_to_tell": 1}, "on_each_pair's_order": {"agree": 0, "disagree": 0, "too_close_to_tell": 1}}, "RPBE against r²SCAN+rVV10": {"on_each_member's_sign": {"agree": 1, "disagree": 0, "too_close_to_tell": 1}, "on_each_pair's_order": {"agree": 1, "disagree": 0}, "mean_difference": 0.28, "mean_absolute_difference_as_percent_of_the_mean_size": 93.3, "mean_absolute_difference_in_changes_between_members_as_percent_of_their_mean_size": 150.0}, "rev-vdW-DF2 against r²SCAN+rVV10": {"on_each_member's_sign": {"agree": 2, "disagree": 0}, "on_each_pair's_order": {"agree": 0, "disagree": 0, "too_close_to_tell": 1}, "mean_difference": 0.035, "mean_absolute_difference_as_percent_of_the_mean_size": 11.7, "mean_absolute_difference_in_changes_between_members_as_percent_of_their_mean_size": 25.0}, "HSE06 against r²SCAN+rVV10": {"on_each_member's_sign": {"agree": 2, "disagree": 0}, "on_each_pair's_order": {"agree": 1, "disagree": 0}, "mean_difference": 0.175, "mean_absolute_difference_as_percent_of_the_mean_size": 58.3, "mean_absolute_difference_in_changes_between_members_as_percent_of_their_mean_size": 75.0}}}, {"quantity": "the rise of the vacuum level over the slab's inside, in eV", "methods_and_checks": ["r²SCAN+rVV10, on the lowest structures that a search on learned potentials and DFT's relaxations found. A mean or a change counts from the starting surface. RPBE, rev-vdW-DF2 and HSE06 are single points on the r²SCAN+rVV10 structures and lattice, and of those only rev-vdW-DF2 has dispersion. The cell keeps the untreated lattice, so a modified layer can be strained. Energies have no zero-point, thermal or spin–orbit terms, and none is a barrier. Against measurements, r²SCAN+rVV10 overbound atoms on metals by a mean 12% of their bonds (28% for halogens), where RPBE erred by 5%, and its shifts of levels were off by 38%. Both missed our marks. No binding energy was checked on a semiconductor. A rebuilt layer's shift of levels depends on the structure that its search ended in, which all the methods share. In 76 such layers a second search moved it by a mean 22% (0.24 eV) in r²SCAN+rVV10, and by up to 2 eV, with a change of sign. It moved 78 plain overlayers' shifts by a mean 4%, and seven of those by 0.05 to 0.5 eV."], "members": [{"member": "F", "r²SCAN+rVV10": 0.69, "RPBE": 0.67, "rev-vdW-DF2": 0.67, "HSE06": 0.72}, {"member": "Cl", "r²SCAN+rVV10": 0.53, "RPBE": 0.51, "rev-vdW-DF2": 0.49, "HSE06": 0.56}], "agreement": {"margin": 0.03, "all methods": {"on_each_member's_sign": {"agree": 2, "disagree": 0}, "on_each_pair's_order": {"agree": 1, "disagree": 0}}, "RPBE against r²SCAN+rVV10": {"on_each_member's_sign": {"agree": 2, "disagree": 0}, "on_each_pair's_order": {"agree": 1, "disagree": 0}, "mean_difference": -0.02, "mean_absolute_difference_as_percent_of_the_mean_size": 3.3, "mean_absolute_difference_in_changes_between_members_as_percent_of_their_mean_size": 0.0}, "rev-vdW-DF2 against r²SCAN+rVV10": {"on_each_member's_sign": {"agree": 2, "disagree": 0}, "on_each_pair's_order": {"agree": 1, "disagree": 0}, "mean_difference": -0.03, "mean_absolute_difference_as_percent_of_the_mean_size": 4.9, "mean_absolute_difference_in_changes_between_members_as_percent_of_their_mean_size": 12.5}, "HSE06 against r²SCAN+rVV10": {"on_each_member's_sign": {"agree": 2, "disagree": 0}, "on_each_pair's_order": {"agree": 1, "disagree": 0}, "mean_difference": 0.03, "mean_absolute_difference_as_percent_of_the_mean_size": 4.9, "mean_absolute_difference_in_changes_between_members_as_percent_of_their_mean_size": 0.0}}}]}